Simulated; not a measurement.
{"reaction": "TiF → Ti + F", "what": "Loss of F from titanium monofluoride as a radical, in the gas", "about": "Each species is calculated as one uncharged molecule in vacuum, in its lowest form found, whatever its form in a real solid, liquid or vapour. Molecules are chosen to fill series, and some have never been made.", "series": ["Loss of F from MF as a radical, in the gas", "Loss of X from TiX as a radical, in the gas", "Loss of F from TiFₙ as a radical, in the gas"], "method": {"program": "The DFT code, in Gaussian basis sets, with all electrons and scalar relativity (X2C).", "structures": "Shapes, conformers and spins were searched with the learned potential OrbMol-v2. The lowest few of each spin were then relaxed in PBE0-D3(BJ), which also gave the harmonic vibrations. That used x2c-TZVPPall on C and H, and the energies' basis on other atoms.", "energies": "Single points on those structures, each with a search for lower electronic states, in x2c-TZVPPall (quadruple zeta from K on) with added diffuse functions, and with no counterpoise correction. Open shells are unrestricted, and so is a singlet where that lowers it. Each species has the spin that is lowest in ωB97M-V, which is the main method. ωB97M(2) is a double hybrid. Its second-order term can fail badly for a partly filled d shell, above all in the first row.", "CCSD(T)": "On restricted Hartree–Fock orbitals, in x2c-TZVPPall, plus MP2's change on going to x2c-QZVPPall with added diffuse functions. Hf to Hg instead have cc-pwCVTZ-PP and cc-pwCVQZ-PP, with core potentials. The valence is correlated, with any shells just under it, and the rest is frozen. It isn't extrapolated to a complete basis.", "thermal_terms": "An ideal gas at 1 bar, of rigid rotors with PBE0-D3(BJ)'s unscaled harmonic vibrations. The entropy of modes under about 100 cm⁻¹ is damped by Grimme's formula. Only one conformer counts, so entropies and free energies of floppy molecules are rough. All the methods share these terms, and the spin–orbit shift.", "charges_and_bond_orders": "Intrinsic charges and spin populations come from the DFT code's own form of intrinsic atomic orbitals, and bond orders are Wiberg–Mayer indices in similar orbitals.", "spin_orbit_coupling": "Only degenerate radicals' first-order lowering is counted, from their PBE0 orbitals, or for a free atom from the DFT code's built-in PBE atom."}, "check_against_measurements": "On 30 measured transition metals' bond enthalpies (nearly all to F, Cl or methyl, and none of them to Zr or Hf), ωB97M-V is off by a mean of 18 kJ/mol (4.8%), and passes the marks that were set beforehand. Its changes between like molecules are 23% off, and 47 of the 49 clear ones have the right sign. The other methods' mean errors are PBE0-D3(BJ) 3.7%, r²SCAN-D4 6.2%, ωB97M(2) 5.3%, CCSD(T) 3.8% on 25. CCSD(T)'s leaves out 1 case with a free Cu atom or opposed spins, withheld by a rule made after this check showed that such values can be far off.", "check_of_the_search": "Of 139 random reactions that were searched again, with 2.5 times the effort and other random starts, 0 of 263 species and 2 of 32 saddles came out over 4 kJ/mol lower. The largest fall in a barrier was 41 kJ/mol (13%). The reaction enthalpies moved by a mean of 0.1 kJ/mol (0.04%). That leaves out 1 whose repeat hadn't ended.", "doubts": ["Some of these results are doubtful; see the notes after them."], "products_less_reactants": {"enthalpy_at_298_K_kJ_per_mol": {"ωB97M-V": 559.0, "PBE0-D3(BJ)": 589.2, "r²SCAN-D4": 628.4, "ωB97M(2)": 556.4, "CCSD(T)": 548.5}, "agreement": "The 5 values agree on its sign. They span 80 kJ/mol, or 14% of ωB97M-V's.", "its_parts_kJ_per_mol": {"ωB97M-V electronic energy": 561.5, "spin–orbit shift": -2.4, "PBE0-D3(BJ) zero-point energy": -4.0, "heating to 298 K": 3.9}, "PBE0-D3(BJ)_entropy_at_298_K_J_per_mol_K": 100, "ωB97M-V_Gibbs_energy_at_1_bar_kJ_per_mol": {"298 K": 529, "500 K": 509, "700 K": 487}, "D3(BJ)_dispersion's_part_of_PBE0's_value_kJ_per_mol": 1.1}, "the_broken_bond_in_PBE0-D3(BJ)": {"ligand": "F", "distances_Å": {"Ti–F": 1.798}, "bond_order": 0.8, "relaxed_force_constant_N_per_m": 357, "ligand's_intrinsic_charge_e": -0.57, "ligand's_Bader_charge_e": -0.74, "electronic_energy_to_part_the_unrelaxed_fragments_kJ_per_mol": 590, "their_relaxation_afterwards_kJ_per_mol": {"the rest": 0, "the ligand": 0}}, "ceilings_on_the_rate": {"method": "A rough ceiling, as no path was searched: the equilibrium constant, times the rate at which the two products would rejoin if every collision of hard spheres 5 Å across did so, and at most kT/h. A barrier to rejoining, a change of spin or the need to line up makes the real rate lower, perhaps by powers of ten. It's the forward rate alone, in the high-pressure limit, so a small molecule at a reactor's pressure can be far slower, and a surface far faster. The rates aren't checked against measurements, and an error of 10 kJ/mol changes one 8-fold at 300 °C. The methods share their entropies, whose error can be tenfold too, and isn't in the spread.", "200 °C": {"log10_of_the_rate_per_s": {"ωB97M-V": -46.4, "PBE0-D3(BJ)": -49.8, "r²SCAN-D4": -54.1, "ωB97M(2)": -46.2, "CCSD(T)": -45.3}, "spread_across_methods_in_powers_of_ten": 8.8, "in_ωB97M-V": {"set_by": "the products' parting", "ΔH_kJ_per_mol": 561, "log10_of_the_prefactor_of_exp(−ΔH/RT)_per_s": 15.5}}, "300 °C": {"log10_of_the_rate_per_s": {"ωB97M-V": -35.7, "PBE0-D3(BJ)": -38.4, "r²SCAN-D4": -42.0, "ωB97M(2)": -35.4, "CCSD(T)": -34.7}, "spread_across_methods_in_powers_of_ten": 7.3, "in_ωB97M-V": {"set_by": "the products' parting", "ΔH_kJ_per_mol": 562, "log10_of_the_prefactor_of_exp(−ΔH/RT)_per_s": 15.5}}, "400 °C": {"log10_of_the_rate_per_s": {"ωB97M-V": -28.1, "PBE0-D3(BJ)": -30.4, "r²SCAN-D4": -33.5, "ωB97M(2)": -27.9, "CCSD(T)": -27.3}, "spread_across_methods_in_powers_of_ten": 6.2, "in_ωB97M-V": {"set_by": "the products' parting", "ΔH_kJ_per_mol": 562, "log10_of_the_prefactor_of_exp(−ΔH/RT)_per_s": 15.5}}}, "species": [{"species": "TiF", "name": "titanium monofluoride", "formula": "FTi", "spin": "quartet", "⟨S²⟩_in_ωB97M-V": 3.752, "spins_tried": ["doublet", "quartet"], "electronic_energies_of_other_low_spins_over_this_one_kJ_per_mol": {"broken-symmetry doublet (a mixture of spins, with ⟨S²⟩ = 1.06 in ωB97M-V)": {"ωB97M-V": 25.1, "PBE0-D3(BJ)": 46.9, "r²SCAN-D4": 43.9, "ωB97M(2)": 31.3}}, "starts_relaxed": {"by the learned potential": 18, "by DFT, until clearly higher": 2}, "in_PBE0-D3(BJ)": {"bonds_to_the_centre": [{"ligand": "F", "count": 1, "distances_Å": {"Ti–F": 1.798}, "bond_order": 0.8, "relaxed_force_constant_N_per_m": 357, "ligand's_intrinsic_charge_e": -0.57}], "centre's_charge_e": {"intrinsic": 0.57, "Bader": 0.74}, "centre's_intrinsic_spin_population": 3.0, "dipole_moment_D": 2.92, "highest_filled_level_eV": -5.05, "orbital_gap_eV": 3.36, "zero_point_energy_kJ_per_mol": 4.0, "entropy_at_298_K_J_per_mol_K": 239, "strongest_harmonic_infrared_bands_[cm⁻¹,km/mol]": [[667, 110]], "atoms_Å": "Ti 0.000 0.000 0.000; F -1.487 0.478 0.890"}}, {"species": "Ti", "name": "titanium atom", "formula": "Ti", "spin": "triplet", "⟨S²⟩_in_ωB97M-V": 2.002, "spins_tried": ["singlet", "triplet", "quintet"], "electronic_energies_of_other_low_spins_over_this_one_kJ_per_mol": {"quintet": {"ωB97M-V": 51.4, "PBE0-D3(BJ)": 6.4, "r²SCAN-D4": -27.8, "ωB97M(2)": 74.5}, "broken-symmetry singlet (a mixture of spins, with ⟨S²⟩ = 1.00 in ωB97M-V)": {"ωB97M-V": 45.7, "PBE0-D3(BJ)": 48.2, "r²SCAN-D4": 43.3, "ωB97M(2)": 45.6}}, "in_PBE0-D3(BJ)": {"centre's_intrinsic_spin_population": 2.0, "dipole_moment_D": 0.0, "highest_filled_level_eV": -4.74, "orbital_gap_eV": 2.45, "zero_point_energy_kJ_per_mol": 0.0, "entropy_at_298_K_J_per_mol_K": 180, "atoms_Å": "Ti 0.000 0.000 0.000"}}, {"species": "F", "name": "fluorine atom", "formula": "F", "smiles": "[F]", "spin": "doublet", "⟨S²⟩_in_ωB97M-V": 0.752}], "notes_on_the_results": {"doubts": ["The methods disagree on the spin of Ti: the quintet is lower in r²SCAN-D4. Every value is for the triplet."]}, "run_times": ["search over shapes, conformers and spins, with the learned potential OrbMol-v2 (2 atoms): 9 s on 4 vCPUs (AMD EPYC).", "PBE0-D3(BJ) relaxations and vibrations, in the DFT code, 3 runs (1 to 2 atoms): 4 to 155 s each on 4 vCPUs (AMD EPYC).", "single points in four functionals, with PBE0's charges and bond orders, in the DFT code, 6 runs (1 to 2 atoms): 3 to 105 s each on 4 vCPUs (AMD EPYC).", "CCSD(T) in a triple-zeta basis, and MP2 in a quadruple-zeta one, in the DFT code, 3 runs (1 to 2 atoms): 4 to 48 s each on 4 vCPUs (AMD EPYC).", "PBE0-D3(BJ) single points of the two unrelaxed fragments, in the DFT code (1 atoms): 12 s on 4 vCPUs (AMD EPYC)."]}